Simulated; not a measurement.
{"formula": "Pb5Zr3Ti2O15", "space_group": "R3m", "property": "second-order optical susceptibility", "method": {"name": "r²SCAN perturbation theory to third order, for the electrons at low frequency with the ions held", "program": "The DFT code, with our own scripts for the figures over directions", "known_error": "In our tests on 17 crystals with gaps over 1.5 eV in r²SCAN, a main entry was typically 15% from the one measured with infrared light and at worst 3 times it, in NaNO₂, and small entries were far rougher."}, "notes": ["The response has local fields but no excitons, and keeps r²SCAN's own gap, which is about 3.4 eV on its k-mesh, though a mesh can miss the band edges.", "d is half of χ⁽²⁾, in Voigt's notation with x along a and z along c. Symmetry, and Kleinman's at low frequency, gives the entries that aren't listed, and all change sign in the inverted crystal.", "A powder's d is Kurtz and Perry's root mean square over orientations, which ignores phase matching. The largest d is a size, without its sign.", "Where a cation has a lone pair, as Pb, Bi and Sn can, r²SCAN can greatly overstate the polar distortion, as it did in PbTiO₃ and Sn₂P₂S₆.", "The tests that give the known error had no compound of Pb.", "The values leave out spin–orbit coupling.", "The remaining notes are on the crystal's structure and ground state.", "In a wide-gap oxide of Ti, V, Nb, Ta, Mo or W, the gap in r²SCAN is typically 0 to 15% below the measured edge of absorption, by our tests.", "With spin–orbit coupling a gap in r²SCAN is usually too narrow, so it needn't be nearer the real one than the gap without."], "caution": "Some of these results are doubtful; see the notes after them.", "values": {"powder_d_pm_per_V": 8.1, "largest_d_with_pump_and_harmonic_polarised_alike_pm_per_V": 12.5, "light_polarised_for_that_d": "along c", "d_pm_per_V": {"d33": -12.5, "d22": 6.58, "d31": -2.87}, "refractive_indices_for_light_polarised": {"across c": 2.468, "along c": 2.368}, "miller_ratio_pm_per_V": 0.068}, "measured": ["Measured on PbZr0.6Ti0.4O3 (alloy, R3m): refractive index 2.45 (film, at 800 nm, ellipsometry)."], "structure": {"cell": {"a": 5.77, "c": 35.955}, "sites": [["Pb", "3a", 0, 0, 0], ["Pb", "3a", 0, 0, 0.1932], ["Pb", "3a", 0, 0, 0.3977], ["Pb", "3a", 0, 0, 0.5971], ["Pb", "3a", 0, 0, 0.7919], ["Zr", "3a", 0, 0, 0.2868], ["Zr", "3a", 0, 0, 0.6895], ["Zr", "3a", 0, 0, 0.8849], ["Ti", "3a", 0, 0, 0.0899], ["Ti", "3a", 0, 0, 0.487], ["O", "9b", 0.1657, 0.8343, 0.511], ["O", "9b", 0.1689, 0.8311, 0.1141], ["O", "9b", 0.1742, 0.8258, 0.9124], ["O", "9b", 0.1749, 0.8251, 0.315], ["O", "9b", 0.177, 0.823, 0.7174]], "relaxed_in": "r²SCAN", "starting_structure": "a calculated one from the Materials Project"}, "ground_state": {"method": "r²SCAN", "program": "dft", "energy_above_hull_meV_per_atom": 38, "magnetic_order": "none"}, "notes_on_the_results": {"notes": ["Miller's ratio is the powder's d over the cube of the mean linear susceptibility. The run bounds its own numerical error at 0.01 pm/V in an entry of d.", "A vibration at Γ is imaginary, at 33i cm⁻¹, so in r²SCAN the crystal would distort, unless zero-point motion or heat holds it. The values are for the structure as it stands.", "The remaining notes are on the crystal's structure and ground state.", "Another structure of this formula, one from the Materials Project in space group Cm, lies 7 meV per atom below the crystal."]}, "run_times": {"this_property": ["r²SCAN DFPT Raman tensors and χ⁽²⁾ with their ground state (25 atoms, 3×3×3 k-mesh, 4×4×4 k-mesh for the density and further k-points of its own for the field's response): 4.5 min on 16 vCPUs (Intel Xeon)."]}}